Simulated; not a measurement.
{"formula": "C20H22CuN4O8", "space_group": "P-1", "property": "refractive index and optical absorption", "method": {"name": "r²SCAN+rVV10 by independent particles, moved to HSE06's gap, without excitons, local fields, phonons or spin–orbit coupling", "program": "dft", "known_error": "We have no test on magnets, and in our tests on 54 other crystals with direct gaps over 1.2 eV, it missed the refractive index measured below the gap by 3% on average."}, "notes": ["In a magnet one shift for all transitions is crude, and those within an ion's own shell, which colour many such crystals, are missing. Local fields, which are strong in a molecule or a molecular ion, would lower the index most along its bonds, and can halve the birefringence, though they hardly changed a carbonate's.", "The onsets share the error of HSE06's gap. In our tests on nine magnetic oxides of copper, HSE06's gap was always wider than the measured one, by 1.4 eV on average.", "Coordinates of k are in the reciprocal axes of the conventional cell.", "The remaining notes are on the crystal's structure and ground state.", "r²SCAN binds monovalent Cu in oxides too weakly against divalent Cu and the metal, by about 0.1 eV for each Cu atom in our test against measurement. So it makes Cu₂O unstable against CuO and Cu, though the real one is stable.", "Without a U, the gap in r²SCAN+rVV10 of a compound with moments on an open d shell can be several times too narrow.", "r²SCAN+rVV10 can choose the wrong magnetic order, or give one to a crystal that really has none."], "caution": "The crystal's structure or ground state is in some doubt; see the notes after the results.", "values": {"refractive_index_at_long_wavelengths": 1.78, "electronic_permittivity": 3.17, "refractive_index_at_589_nm": 1.83, "refractive_index_at_589_nm_by_polarisation": {"at 3° from b": 1.54, "at 24° from a": 1.84, "at 27° from c": 2.07}, "birefringence_at_long_wavelengths": 0.463, "birefringence_at_589_nm": 0.529, "abbe_number": 22, "onset_of_direct_absorption_at_1_per_μm_eV": 4.45, "onset_above_band_gap_eV": 1.14, "onset_of_direct_absorption_at_10_per_μm_eV": 4.74, "direct_absorption_at_589_nm_per_μm": 0, "efficiency_of_an_ideal_solar_cell_0.5_μm_thick_by_direct_absorption_percent": 0.1}, "structure": {"cell": {"a": 6.289, "b": 6.577, "c": 12.033, "alpha": 96.29, "beta": 96.24, "gamma": 103.34}, "sites": [["N", "2i", 0.2353, 0.1173, 0.1261], ["N", "2i", 0.4288, 0.7487, 0.7879], ["H", "2i", -0.0126, 0.6483, 0.4085], ["H", "2i", 0.049, 0.6267, 0.9176], ["H", "2i", 0.0813, 0.0515, 0.2719], ["H", "2i", 0.1313, 0.7306, 0.6115], ["H", "2i", 0.1881, 0.6944, 0.0445], ["H", "2i", 0.1539, 0.2801, 0.8412], ["H", "2i", 0.2103, 0.2001, 0.4697], ["H", "2i", 0.2659, 0.6718, 0.7771], ["H", "2i", 0.3786, 0.2204, 0.8468], ["H", "2i", 0.3562, 0.2723, 0.6723], ["H", "2i", 0.4992, 0.2255, 0.0327], ["Cu", "1a", 0, 0, 0], ["C", "2i", 0.1631, 0.6818, 0.4361], ["C", "2i", 0.2113, 0.6195, 0.2329], ["C", "2i", 0.2319, 0.1169, 0.2396], ["C", "2i", 0.2446, 0.7269, 0.5498], ["C", "2i", 0.3046, 0.6772, 0.3548], ["C", "2i", 0.3864, 0.2317, 0.4962], ["C", "2i", 0.4422, 0.2007, 0.2955], ["C", "2i", 0.4418, 0.2004, 0.1121], ["C", "2i", 0.4713, 0.7657, 0.5857], ["C", "2i", 0.4683, 0.2737, 0.6098], ["O", "2i", 0.0052, 0.5351, 0.2084], ["O", "2i", 0.1158, 0.7447, 0.9787], ["O", "2i", 0.2244, 0.1672, 0.8571], ["O", "2i", 0.3368, 0.6567, 0.1589]], "relaxed_in": "r²SCAN+rVV10", "starting_structure": "a measured one from the Crystallography Open Database"}, "ground_state": {"method": "r²SCAN+rVV10", "program": "dft", "energy_above_hull_meV_per_atom": 159, "magnetic_order": "ferromagnetic", "kind_of_order_is_decided_in_this_method": false}, "notes_on_the_results": {"notes": ["Every transition is moved up by 1.60 eV, which makes the least direct gap 3.32 eV, as in HSE06. That is also its band gap, to within 0.02 eV.", "The transition across r²SCAN+rVV10's least direct gap, at the zone-boundary point k = (0.5, 0, 0), is forbidden or nearly so: its Kane energy 2|p|²/m is under 0.01 eV. The first transition at that point whose mean Kane energy is 1 eV or more lies 1.49 eV higher.", "Direct absorption that is under 1 per μm, but can still matter in a thick piece, begins at the least direct gap of 3.32 eV.", "Some polarisation reaches 1 per μm at 4.43 eV, and at 4.82 eV all of them do, a spread of 0.38 eV. The first polarisation lies along b and the last at 23° from a, 82° apart. In between, the strongest absorption falls back to 2.0 per μm, at 4.48 eV.", "Up to 10 eV, the mean ε₂, smoothed by 0.1 eV, has peaks of 7.1 at 4.9 eV, 4.4 at 6.9 eV and 1.8 at 8.5 eV.", "The remaining notes are on the crystal's structure and ground state.", "Its volume ends 6% smaller than in the measured structure from which it began. The calculation leaves out thermal and zero-point expansion.", "The magnetic order is undecided, since the lowest states are too close to rank with confidence."]}, "run_times": {"this_property": ["HSE06 single point with band energies (55 atoms, 18 k-points, bands at 6 k-points, spin-polarised): 43 s on 16 vCPUs (AMD EPYC).", "r²SCAN+rVV10 single point with independent-particle optics (55 atoms, 96 k-points, 218 bands, k·p interpolation between the k-points, spin-polarised): 2.3 min on 16 vCPUs (AMD EPYC).", "r²SCAN+rVV10 single point with independent-particle optics (55 atoms, 96 k-points, 1 k-point for the optics, 70 empty bands, spin-polarised): 4.9 min on 16 vCPUs (Intel Xeon).", "Together these used 2.1 vCPU-hours."]}}